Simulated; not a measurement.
{"formula": "Zr3CuO", "space_group": "Cmcm", "property": "Bader charges", "method": {"name": "r²SCAN, with Bader's analysis of the density", "program": "our DFT code", "known_error": "In our tests on over 100 crystals, our DFT code's and VASP's mean charges of an element differed by 0.01 e in the median, and by about 0.3 e at most, in perchlorates, where our DFT code's match a calculation with all the electrons."}, "notes": ["Sites are numbered by element in the order of the structure's list, and are given only where an element's atoms differ by 0.05 e or more.", "A Bader charge is not an oxidation state: in a salt it's usually smaller, and in an alloy it also counts how the atoms share the space.", "Our own script averages the atoms' charges, and gives any maximum of the density on a bond between two like atoms of a non-metal or metalloid to those atoms.", "Electrons between the atoms, as in an electride, count as an atom's unless the density has a maximum there.", "The remaining notes are on the crystal's structure and ground state.", "r²SCAN binds monovalent Cu in oxides too weakly against divalent Cu and the metal, by about 0.1 eV for each Cu atom in our test against measurement. So it makes Cu₂O unstable against CuO and Cu, though the real one is stable."], "structure": {"cell": {"a": 3.366, "b": 11.081, "c": 8.811}, "sites": [["Zr", "4c", 0, 0.059, 0.25], ["Zr", "8f", 0, 0.3686, 0.054], ["Cu", "4c", 0, 0.751, 0.25], ["O", "4a", 0, 0, 0]], "relaxed_in": "r²SCAN", "starting_structure": "a calculated one from the Alexandria database"}, "values": {"mean_charges_e": {"Zr": 1.12, "Cu": -1.84, "O": -1.51}, "charges_of_unlike_sites_e": {"Zr1": 1.07, "Zr2": 1.14}, "mean_basin_volumes_Å3": {"Zr": 16.6, "Cu": 21.7, "O": 10.6}}, "ground_state": {"method": "r²SCAN", "program": "our DFT code", "energy_above_hull_meV_per_atom": 8, "magnetic_order": "none"}, "run_times": {"this_property": ["Our DFT code, r²SCAN single point with Bader charges (10 atoms, 576 k-points): 53 s on 4 vCPUs (Intel Xeon)."]}}